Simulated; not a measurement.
{"step": "Ru(Cp)* → Ru(cyclo[CCHCHCHCH])* + H*", "covered_by": "CN*, 4 in the cell, or 3.9 a nm²", "abbreviations": {"Cp": "cyclopentadienyl, C5H5"}, "face": "Ru(0001)", "about": "Part of a network of reactions for the thermal atomic layer deposition of Ru on itself. The slab was cut from the crystal at rev-vdW-DF2's lattice (a = 2.711, c = 4.276 Å), and is 6.4 Å thick, with its lowest 50% of atoms held. In rev-vdW-DF2's tests of this slab with Cl, CO and an adatom, a finer k-mesh than the energies' moved an energy of adsorption by up to 0.01 eV (0.5%), a wider cell (where the site was the same) by 0.01 eV (0.6%), and more held layers by 0.07 eV (3.3%), where the percentages are of those energies' mean size.", "method": "Plane-wave PAW DFT in our DFT code. rev-vdW-DF2 made the structures and vibrations, from starts that learned potentials proposed, and r²SCAN+rVV10, optB88-vdW and RPBE are single points on those structures. optB88-vdW is close kin to rev-vdW-DF2, so their agreement shows little. RPBE has no dispersion, so it binds large fragments too weakly, to the slab and to each other. A star marks what is adsorbed. Energies are electronic, with no zero-point energy unless they say so. PET-MAD ran with D3 dispersion. The slab is Ru64, with its lowest 32 atoms held, in a cell of 1.02 nm² by 25 Å, with a dipole correction. Its k-mesh is 2×2 shifted for structures and 3×3 shifted for energies, which are extrapolated from a Gaussian smearing of 0.2 eV. Each energy had a search for lower electronic states. rev-vdW-DF2's also tested for a magnet, and the other methods have spin only where it found one. In a bond or a structure the slab's atoms are marked (s) and the layer's (l), and z is from the slab's highest atom under the layer alone. Atoms count as bonded within 1.22 times the sum of their covalent radii plus 0.1 Å, and hollows of different stacking aren't told apart. Wavenumbers are with the slab held still, so by the reduced mass the stretch of a bond to one of its atoms is too low, by up to about half where that atom is much the lighter. The layer is held still too, so the stretch of a heavy atom's bond to one of its light atoms can be several times too low. The layer's copies are spectators, and whatever the equation names is added to them. Every structure has that same count, which stay whole on the slab but are arranged anew, and its energy is taken against the layer alone, as its own search arranged it, which needn't be the lowest way. What is added can squeeze the spectators into the rest of a small cell, which can cost more than on a wide face at this coverage. Only a metal atom that is added, bare or in a complex, may bond to spectators, and not if one of its ligands is their like. Any other bond to one counts as another species, and so as another step. Whether such a layer would form, or last at a process's temperature, isn't tested here. Each reactant and product is at its lowest found, in a cell of its own with the whole layer.", "the_layer_alone_in_rev-vdW-DF2": {"copies_by_their_bonds": {"C to 3 Ru; N to 2 Ru": 4}}, "search": "The learned potential PET-MAD began 18 scans and 40 guesses with the bonds half made, tried tops in 64 further arrangements of the spectators, and refined the lowest. DFT tried 3 of its lowest paths, and a lower one may exist. Moves between sites, of the spectators too, are taken to be faster than the step.", "known_errors": ["Against 15 barriers of small molecules on Ru, Rh, Ir and NiAl, derived from measurements (three are those of functionals that match molecular beams, one of them RPBE), the mean absolute error was 0.41 eV (46% of the mean size) in rev-vdW-DF2, 0.50 (55%) in r²SCAN+rVV10, 0.35 (39%) in optB88-vdW and 0.16 (18%) in RPBE. On average rev-vdW-DF2 put the 7 from the gas 0.56 eV (77%) too low, the 5 splittings on the surface 0.29 eV (31%) too low and the 3 recombinations 0.28 eV (22%) too high. In rev-vdW-DF2, 29 differences between them of over 0.2 eV (0.87 on average) were 58% off, and 86% had the right sign. So rev-vdW-DF2 missed our pass mark (0.2 eV and 25%, with differences under 50% off and 85% right in sign). RPBE met it. Trends between faces are barely tested. No measured case had a halogen, a precursor or a large ligand, or was on Mo or a silicide.", "In all 26 whole reactions that were checked against tabulated enthalpies (of metal halides, carbonyls and RuO₄), all four methods put the way from the gaseous precursor to the film too far uphill, by a mean 1.6 to 1.9 eV a molecule (47% to 57% of the mean size). Their spread doesn't show this error, and how it's shared among the steps is unknown.", "That check is of clean faces. Among spectators only two values were checked, water's binding among O on Ru and CO's barrier to burning among O on Rh (with 0.44 of a layer, against the measured 0.5), and the mean absolute error was 0.18 eV (20% of the mean size) in rev-vdW-DF2, 0.33 (37%) in r²SCAN+rVV10, 0.18 (21%) in optB88-vdW and 0.27 (30%) in RPBE. These are too few for a pass.", "A lower arrangement may exist. A fragment that is no step's reactant has seldom had such a start.", "Of 161 random states and tops on covered faces, a search twice as long from another seed found one lower by over 0.1 eV for 29 (18%), by 1.12 eV at most, and only a higher one for 25. It found one for 1 of the 2 that had none.", "In 14 random cases with no spin in the narrower cells, VASP's r²SCAN+rVV10 gave the saddles' heights over their two ends within 0.008 eV of this program's on average (1.0% of their mean size), and 0.04 eV at worst."], "outcome": "The top is a saddle that was converged on DFT's forces, with a negative curvature along its mode. DFT relaxations from its two sides gave the structures before and after it. Those could stop at 0.05 eV/Å, so either may be a shelf and no true minimum.", "top_above_the_reactants_eV": {"covered": {"rev-vdW-DF2": 0.96, "r²SCAN+rVV10": 1.05, "optB88-vdW": 1.14, "RPBE": 1.47, "range": "0.51 eV, 44% of their mean size (0.18 eV without RPBE)"}, "clean": {"rev-vdW-DF2": 0.96, "r²SCAN+rVV10": 0.98, "optB88-vdW": 1.08, "RPBE": 1.27}}, "top_above_the_products_eV": {"covered": {"rev-vdW-DF2": 0.79, "r²SCAN+rVV10": 0.96, "optB88-vdW": 0.86, "RPBE": 0.83, "range": "0.17 eV, 20% of their mean size (0.17 eV without RPBE)"}, "clean": {"rev-vdW-DF2": 1.14, "r²SCAN+rVV10": 1.25, "optB88-vdW": 1.06, "RPBE": 0.7}}, "reaction_energy_eV": {"covered": {"rev-vdW-DF2": 0.17, "r²SCAN+rVV10": 0.08, "optB88-vdW": 0.28, "RPBE": 0.64, "range": "0.56 eV, 191% of their mean size (0.20 eV without RPBE)", "signs": "agree"}, "clean": {"rev-vdW-DF2": -0.18, "r²SCAN+rVV10": -0.27, "optB88-vdW": 0.02, "RPBE": 0.57}}, "rise_of_the_top_from_the_clean_face_eV": {"rev-vdW-DF2": -0.35, "r²SCAN+rVV10": -0.2, "optB88-vdW": -0.31, "RPBE": -0.01, "range": "0.34 eV, 156% of their mean size (0.15 eV without RPBE)", "signs": "too near zero to tell"}, "rates": {"about": "By transition-state theory, at kT/h over the highest in free energy of the top and the two sides, with no tunnelling, diffusion or count of equivalent paths. Where two fragments meet, a constant is per site, and is to be multiplied by both coverages. The adsorbate's atoms vibrate harmonically on a rigid slab, with imaginary modes and those under 50 cm⁻¹ raised to that, which understates the entropy of what is loosely bound. They leave out the layer's own vibrations and the entropy of its arrangements.", "°C": [200, 300, 400], "forward": {"rev-vdW-DF2_zero_point_change_to_the_top_eV": -0.24, "rev-vdW-DF2_prefactor_over_the_top_at_300_°C_per_s": "3.0e+12", "log10_rate_constant_per_s": {"rev-vdW-DF2": [4.7, 6.2, 7.2], "r²SCAN+rVV10": [3.8, 5.4, 6.6], "optB88-vdW": [2.8, 4.6, 5.8], "RPBE": [-0.7, 1.7, 3.4], "range": [5.4, 4.5, 3.8], "range_without_RPBE": [1.9, 1.6, 1.4]}}, "backward": {"rev-vdW-DF2_zero_point_change_to_the_top_eV": -0.09, "rev-vdW-DF2_prefactor_over_the_top_at_300_°C_per_s": "2.3e+13", "log10_rate_constant_per_s": {"rev-vdW-DF2": [5.8, 7.2, 8.2], "r²SCAN+rVV10": [4.0, 5.7, 6.9], "optB88-vdW": [5.1, 6.6, 7.7], "RPBE": [5.4, 6.9, 7.9], "range": [1.8, 1.5, 1.3], "range_without_RPBE": [1.8, 1.5, 1.3]}}}, "in_rev-vdW-DF2": {"apart": {"Ru(Cp)*": "Ru to 3 Ru; Ru to a spectator's C", "Ru(cyclo[CCHCHCHCH])*": "Ru to 3 Ru; C to 1 Ru; Ru to a spectator's N (×2)", "H*": "H to 3 Ru"}, "along_the_path": {"before": {"eV_against_the_top_on_the_structures_mesh": -0.8, "parting_C10–H11_Å": 1.09, "bonded": "Ru to 3 Ru; Ru to a spectator's N (×2)"}, "top": {"eV_against_the_top_on_the_structures_mesh": 0.0, "parting_C10–H11_Å": 1.58, "bonded": "Ru to 3 Ru; C to 1 Ru; H to 2 Ru; Ru to a spectator's N (×2)"}, "after": {"eV_against_the_top_on_the_structures_mesh": -0.56, "parting_C10–H11_Å": 2.78, "bonded": "Ru to 3 Ru; C to 1 Ru; H to 3 Ru; Ru to a spectator's N (×2)"}}, "at_the_top": {"bonds_to_the_slab_Å": {"Ru1–Ru(s)": [2.72, 2.77, 2.87], "C10–Ru(s)": [2.12], "H11–Ru(s)": [1.91, 1.96]}, "own_bonds_Å": {"Ru1–C2": 2.24, "Ru1–C4": 2.26, "C2–C4": 1.42, "Ru1–C6": 2.26, "C4–C6": 1.43, "Ru1–C8": 2.24, "C6–C8": 1.42, "Ru1–C10": 2.18, "C2–C10": 1.46, "C8–C10": 1.46}, "bader_charge_e": 0.48, "bader_charges_e": {"Ru1": 0.84, "C2": -0.1, "C4": -0.08, "C6": -0.08, "C8": -0.11, "C10": -0.25}, "work_function_eV": {"the_layer_alone": 6.03, "with_it": 4.67}, "wavenumbers_cm-1": "880i 86 102 137 143 185 233 297 342 364 530 550 667 779 787 795 806 846 888 898 982 1024 1040 1084 1138 1253 1312 1373 1379 3031 3132 3144 3156", "to_the_nearest_spectators_Å": ["Ru1–N(l) 1.99", "Ru1–N(l) 2.00", "H3–C(l) 2.42"], "structure_Å": "Ru1 0.00 0.00 2.31; C2 -1.09 -1.82 3.01; H3 -0.73 -2.83 2.84; C4 -0.81 -1.01 4.15; H5 -0.19 -1.30 4.99; C6 -1.48 0.25 3.99; H7 -1.43 1.08 4.68; C8 -2.19 0.23 2.76; H9 -2.84 1.02 2.39; C10 -1.91 -1.04 2.08; H11 -3.03 -1.83 1.30; Ru(s) -1.27 -0.87 0.06; Ru(s) 0.06 1.53 -0.01; Ru(s) 1.43 -0.91 -0.01; Ru(s) -2.63 -3.20 -0.04; Ru(s) -3.97 -0.86 -0.05; N(l) 0.65 1.87 2.10; N(l) 1.92 -0.53 2.09; C(l) 0.13 -4.58 1.41"}}, "notes": ["Ru(cyclo[CCHCHCHCH])* is bound differently on the clean face (Ru to 3 Ru; C to 1 Ru (×5)), so the two faces' values are of unlike states."], "doubts": ["Some of these results are doubtful; see the notes after them."], "notes_on_the_results": {"doubts": ["Ru(cyclo[CCHCHCHCH])* on the clean face has a ring that lies on the slab, and holds its Ru by only one carbon, so it's well on the way to splitting."]}, "run_times": ["a search for a fragment's layers with the learned potential PET-MAD (92 atoms): 2,597 s on 16 vCPUs (AMD EPYC).", "anneals by molecular dynamics, and relaxations with a learned potential, and not DFT (72 atoms): 76 s on one shared H100.", "relaxations with a learned potential, and not DFT (72 atoms): 1 s on one shared H100.", "rev-vdW-DF2 relaxation of a slab in our DFT code, 4 runs (72 atoms): 41 to 58 s each on 16 vCPUs (AMD EPYC).", "rev-vdW-DF2 single point on a slab in our DFT code, with a search for lower electronic states, 4 runs (72 to 83 atoms): 31 to 347 s each on 16 vCPUs (AMD EPYC, Intel Xeon).", "a search for a fragment's poses with the learned potential PET-MAD (75 atoms): 239 s on 16 vCPUs (AMD EPYC).", "a search for a step's saddles with the learned potential PET-MAD, 2 runs (75 to 83 atoms): 305 to 1,314 s each on 16 vCPUs (AMD EPYC, Intel Xeon).", "a search for a fragment's poses among spectators with the learned potential PET-MAD (83 atoms): 373 s on 16 vCPUs (AMD EPYC).", "rev-vdW-DF2 search for a saddle and its ends in our DFT code, with the learned potential PET-MAD choosing the steps (83 atoms): 1,066 s on 16 vCPUs (Intel Xeon).", "r²SCAN+rVV10 single point on a slab in our DFT code, with a search for lower electronic states, 2 runs (72 to 83 atoms): 513 to 762 s each on 16 vCPUs (Intel Xeon).", "optB88-vdW single point on a slab in our DFT code, with a search for lower electronic states, 2 runs (72 to 83 atoms): 135 to 176 s each on 16 vCPUs (Intel Xeon).", "RPBE single point on a slab in our DFT code, with a search for lower electronic states, 2 runs (72 to 83 atoms): 50 to 70 s each on 16 vCPUs (AMD EPYC).", "rev-vdW-DF2 force constants of an adsorbate by finite differences in our DFT code, 2 runs (83 atoms): 596 to 1,579 s each on 16 vCPUs (Intel Xeon)."]}